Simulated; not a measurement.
{"formula": "Zr2TiAu", "space_group": "Ama2", "property": "Mössbauer parameters", "of": {"nucleus": "197Au"}, "method": {"name": "r²SCAN", "program": "dft", "known_error": "Those of linear gold(I) were 11 to 38% too small, and those of square-planar gold(III) up to 1.9 mm/s off, most of all where the measured one is near zero. These runs use the DFT code's usual PAW data, as the ground state did."}, "notes": ["The hyperfine field rests on the calculated magnetic order, leaves out its orbital and dipolar parts, which can be as large, and isn't given as a value. It has hardly been tested at this nucleus, and may be several times off.", "Spin–orbit coupling is left out, which can move the gradients at and beside Au. In our tests it moved some heavy elements' by next to nothing, and Bi's in Bi₂Se₃ by over half.", "The gradients are those of the magnetic state, whose order, uneven filling of the orbitals or slight distortion can give a site a gradient or an asymmetry that the structure's symmetry forbids.", "Where the asymmetry is near 1, the signs and Vzz's axis say little.", "The line was fitted to shifts from −1.47 to +2.45 mm/s, so one outside that range may be further off.", "The remaining notes are on the crystal's structure and ground state.", "r²SCAN can give a metal moments that are too large, or that the real one lacks, and can choose the wrong order."], "structure": {"cell": {"a": 5.393, "b": 7.634, "c": 7.588}, "sites": [["Zr", "4a", 0, 0, 0], ["Zr", "4b", 0.25, 0.1254, 0.3874], ["Ti", "4b", 0.25, 0.3771, 0.1354], ["Au", "4b", 0.25, 0.2519, 0.7573]], "relaxed_in": "r²SCAN", "starting_structure": "a calculated one from the Open Quantum Materials Database"}, "values": {"sites": {"Au": {"isomer_shift_mm_per_s": null, "quadrupole_splitting_mm_per_s": 0.12, "Vzz_1e21_V_per_m2": 1.03, "asymmetry": 0.94, "Vzz_axis": "along a", "contact_hyperfine_field_T": null}}}, "ground_state": {"method": "r²SCAN", "program": "dft", "energy_above_hull_meV_per_atom": 28, "magnetic_order": "antiferromagnetic"}, "notes_on_the_results": {"notes": ["The parameters are for atoms at rest. Velocities are for the γ ray of 77.3 keV. The splitting has the sign of eQVzz, for the ground level's tabulated quadrupole moment Q of +547 mb (Stone, IAEA, INDC(NDS)-0833, 2021).", "At Au the isomer shift comes out as +5.20 mm/s.", "At Au the calculation gives a contact hyperfine field of size 10.6 T.", "By Löwdin's projections in the DFT code, Au's d orbitals hold 9.45 electrons, and dxy + dx²−y² − (dxz + dyz)/2 − dz² is −0.01, with z along the axis of Vzz. These counts move charge from anions to cations, so they compare only between sites with like neighbours, and to about 0.03 electron. A positive imbalance makes Vzz more positive, but uneven p orbitals, which aren't counted, often outweigh it.", "The isomer shift is against a source in Pt, from the density at the nucleus by a straight line that is fitted to the measured shifts of 12 sites. It misses those by nearly a fifth of their range, so the shift isn't given as a value."]}, "run_times": {"this_property": ["r²SCAN single point with electric field gradients (16 atoms, 588 k-points, spin-polarised): 4.9 min on 16 vCPUs (Intel Xeon).", "r²SCAN single point with electric field gradients on a coarser k-mesh as a check (16 atoms, 280 k-points, spin-polarised): 2.5 min on 16 vCPUs (Intel Xeon).", "r²SCAN single point (16 atoms, 300 k-points, spin-polarised): 80 s on 16 vCPUs (AMD EPYC).", "Together these used 2.3 vCPU-hours."]}}